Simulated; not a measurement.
{"formula": "Ag2HgSiSe2S2", "space_group": "Fmm2", "property": "refractive index and optical absorption", "method": {"name": "r²SCAN by independent particles, moved to HSE06's gap, without excitons, local fields, phonons or spin–orbit coupling", "program": "dft", "known_error": "In our tests on 54 crystals with direct gaps over 1.2 eV, it missed the refractive index measured below the gap by 3% on average, while Abbe numbers were about a quarter too high, and absorption near the edge was often only half the measured."}, "notes": ["If p, d or f levels of Hg form a band edge, spin–orbit coupling mixes them, which can shrink the spread between polarisations.", "The onsets share the error of HSE06's gap. In our tests on 80 compounds of Cu or Ag, HSE06 missed the measured gap by 0.35 eV on average, and was usually too narrow.", "The remaining notes are on the crystal's structure and ground state.", "r²SCAN puts Cu's and Ag's filled d levels too high, so such a compound's gap is typically 0.6 to 1.1 eV too narrow, and can close."], "caution": "Some of these results are doubtful; see the notes after them.", "structure": {"cell": {"a": 8.013, "b": 8.198, "c": 11.757}, "sites": [["Ag", "8b", 0.25, 0.25, 0], ["Hg", "4a", 0, 0, 0.2456], ["Si", "4a", 0, 0, 0.7285], ["Se", "8c", 0, 0.2166, 0.8525], ["S", "8d", 0.2166, 0, 0.6229]], "relaxed_in": "r²SCAN", "starting_structure": "a calculated one from the Open Quantum Materials Database"}, "values": {"refractive_index_at_long_wavelengths": 2.68, "electronic_permittivity": 7.17, "refractive_index_at_589_nm": 2.96, "refractive_index_at_589_nm_by_polarisation": {"along a": 2.86, "along b": 3.13, "along c": 2.89}, "birefringence_at_long_wavelengths": 0.225, "birefringence_at_589_nm": 0.264, "abbe_number": null, "onset_of_direct_absorption_at_1_per_μm_eV": 1.33, "onset_above_band_gap_eV": 0.27, "onset_of_direct_absorption_at_10_per_μm_eV": 2.43, "direct_absorption_at_589_nm_per_μm": 5.7, "efficiency_of_an_ideal_solar_cell_0.5_μm_thick_by_direct_absorption_percent": 23.7}, "ground_state": {"method": "r²SCAN", "program": "dft", "energy_above_hull_meV_per_atom": 41, "magnetic_order": "none"}, "notes_on_the_results": {"notes": ["Every transition is moved up by 0.62 eV, which makes the least direct gap 1.29 eV, as in HSE06. The band gap in HSE06 is 1.06 eV, and without phonons nothing is absorbed between the two.", "The transition across r²SCAN's least direct gap, at Γ, is allowed: its Kane energy 2|p|²/m is 2.72 eV, as a mean over polarisations (3.4 along a, 4.8 along b and 0.00 along c). That is summed over the 2 transitions within about 0.03 eV of the lowest.", "Some polarisation reaches 1 per μm at 1.31 eV, and at 1.66 eV all of them do, a spread of 0.35 eV. By axis, it is first reached at 1.32 eV along a, 1.31 eV along b and 1.66 eV along c.", "Up to 8 eV, the mean ε₂, smoothed, has peaks of 4.6 at 3.2 eV, 7.3 at 5.5 eV and 7.2 at 7.6 eV.", "Light of 589 nm lies above the direct gap, so the index there is the real part of a complex one, which we haven't tested and which can change fast with the wavelength. The mean index rises by 0.1498 from 656 to 486 nm, for an Abbe number of 13.1, which doesn't count, since the crystal absorbs at or near those wavelengths.", "Sunlight (AM1.5G) offers 45.1 mA/cm² above the band gap of 1.06 eV, of which a film 500 nm thick on a mirror, with no reflection at its front, absorbs 33.8 by direct transitions. With only the radiative loss of a perfect absorber with that gap, a film's efficiency would be 23.7%."]}, "run_times": {"this_property": ["HSE06 single point with band energies (8 atoms, 75 k-points, bands at 3 k-points): 30 s on 16 vCPUs (AMD EPYC).", "r²SCAN single point with independent-particle optics, 2 runs (8 atoms, 192 k-points): 23 s (1 k-point for the optics, 13 empty bands) and 5.2 min (36 empty bands) on 4 vCPUs (AMD EPYC).", "Together these used 30 vCPU-minutes."]}}